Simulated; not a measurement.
{"property": "core-level binding energies and their shifts (XPS)", "surface": "bare Mo(110)", "species": "tBuNH2 (tert-butylamine), adsorbed whole. Its N is bonded to 1 Mo of the surface.", "structure_from": "r²SCAN+rVV10 in our DFT code relaxed it, after a search with a learned potential. It's the lowest structure found in which the adsorbate stays whole, and its reactions, which may lead lower, weren't searched for. In that functional it lies at -1.49 eV from the clean slab and the free adsorbate.", "series": ["Core levels after adsorption of ammonia and the primary amines, RNH2, on bare Mo(110), changing the group R", "Core levels after adsorption of tBuNH2 on the close-packed faces of bare metals, changing the metal", "Core levels after adsorption of tBuNH2 on the metals, nitrides and oxides that meet in selective deposition, changing the surface"], "slab": "The slab was cut from the bulk crystal, with 4 atomic layers. The lowest 2 are held at the bulk's places. Here its cell has 64 Mo, 4 C, N and 11 H in all, on 1.12 nm², which makes 0.89 of the added species per nm².", "definition": "A binding energy is the energy that takes one electron out of that atom's core shell, with the other electrons relaxed and the nuclei held, as in the main line of an X-ray photoelectron spectrum (XPS). It counts from the Fermi level. For a shift from a gas, the clean face's work function is added. A shift is this line less the other, so that a positive one is a higher binding energy. Its initial-state part is the change in the depth of the shell's Kohn–Sham level without a hole, and its final-state part is the rest, which is negative where the hole is better screened. Satellites, multiplets and vibrations are left out.", "method": "Plane-wave PAW DFT in VASP 6.6.1, in r²SCAN, RPBE and PBEsol, all on that one structure, with a cutoff of 450 eV, real-space projectors, Gaussian smearing of 0.15 eV, a Γ-centred 3×3 mesh, and the Coulomb kernel cut off across the vacuum. The PAW files are Mo_sv, C, N_GW and H. Each energy is the difference of two self-consistent total energies, with and without the hole (ΔSCF). The hole is spherical and has no spin, and the rest of the core is frozen. The runs have no spin. The electron goes to the Fermi level. Our own classical correction, for a charge and its mirror image with the calculated dipole, takes out the repulsion of the hole's periodic images. Charges are Bader's, from critic2, and count the hole's own. They're only a rough guide to a shift, since a hole makes its atom's basin swell, and the border between two atoms of one element moves easily. So a species' gain of Bader electrons overstates what the hole draws from the slab, most of all where its atom is bonded to the surface. A bond here is a distance within about 0.4 Å of the sum of two covalent radii.", "scale": "The calculation gives only differences, so each functional is made to match one measured line of each element, which no shift depends on: N 1s at 405.52 eV in NH3 gas (as given by Jana and Herbert, 2023); C 1s at 290.84 eV in CH4 gas (as given by Wang and Chong, 2025); Mo 3d5/2 at 227.9 eV from the Fermi level in molybdenum (as given by the X-Ray Data Booklet).", "known_errors": "Our lab check was on faces of metals, clean and with atoms or small molecules. r²SCAN missed 19 measured shifts of the substrate's own top atoms by 0.07 eV on average, or 20% of their mean size (RPBE by 0.06 eV and PBEsol by 0.06 eV), and by 0.1 at most, and had the right sign in 15 of the 15 of 0.2 eV or more. It missed 34 binding energies by 0.20 eV on average, or 0.05% (RPBE by 0.26 eV and PBEsol by 0.27 eV), and by 0.7 at most. In a change of those from one species or surface to another it missed by 0.29 eV, or 23% of the changes' mean size. That met our own marks. It had no case like this one, with such a species on this sort of substrate, so these values' errors may be larger. On the molecules by which we chose the PAW files, r²SCAN's shifts differed on average from those of all-electron PySCF, whose whole core relaxes, by 0.04 eV for N (1%; 8 molecules; 0.02 eV in the final-state part alone), 0.05 eV for C (1%; 10 molecules; 0.03 eV in the final-state part alone) and 0.17 eV for Mo (3%; 4 molecules; 0.04 eV in the final-state part alone). In tests on Al, Cu or Ru, a line moved by 0.02 eV on average and 0.07 at most with the holes twice as far apart, at the same coverage (6 holes, in PBEsol); by 0.01 eV on average and 0.02 at most with a finer k-mesh (6 holes, in PBEsol); by 0.04 eV on average and 0.14 at most with a cutoff of 600 eV and exact projectors (6 holes, in r²SCAN). At the top of a tall species the holes' distance moved one by 0.11 eV. No thicker slab of a metal was tested. No shift of a surface species from a free molecule was checked against measurements, and such a one also has the error of the face's vacuum level. The lines are for this coverage, and include the field of the species in the other cells. In three PBEsol tests outside metals, a quarter of the coverage moved a line by 0.14 to 0.37 eV, or 14 to 27% of the species' change to the vacuum level. A line also depends on its structure: bonds 0.02 Å shorter moved one molecule's Hf 4f by 0.22 eV.", "substrate": {"about": "Its own lines are of a hole in a supercell of 64 atoms of the bulk crystal, at the slab's calculated lattice. The scales' crystals have lattices of their own, so even a pure metal's line can differ a little from the one that sets its scale.", "binding_energy_eV": {"Mo 3d5/2": {"r²SCAN": 227.9, "RPBE": 227.9, "PBEsol": 227.9}}, "clean_face's_work_function_eV": {"r²SCAN": 4.63, "RPBE": 4.45, "PBEsol": 4.74}, "work_function_with_the_species_in_r²SCAN_eV": 3.48}, "lines": [{"line": "N 1s", "atom": "N1", "which_is": "N in tBuNH2, bonded to 2 H and C, and to Mo of the surface", "atoms_like_it_with_itself": 1, "bond_lengths_ang": {"H": [1.02, 1.02], "C": [1.5], "surface Mo": [2.32]}, "height_over_the_clean_face's_outermost_heavy_atom_ang": 2.4, "binding_energy_eV": {"r²SCAN": 399.73, "RPBE": 399.73, "PBEsol": 399.71}, "shifts": [{"from": "free tBuNH2's N bonded to 2 H and C", "eV": {"r²SCAN": -0.16, "RPBE": -0.31, "PBEsol": -0.13}, "initial-state_part_in_r²SCAN_eV": 2.8, "final-state_part_in_r²SCAN_eV": -2.96}], "in_r²SCAN": {"bader_charge_without_and_with_the_hole_e": [-1.22, -1.31], "species'_gain_of_bader_electrons_with_the_hole": 0.47, "correction_for_the_hole's_images_already_included_eV": -0.02}}, {"line": "C 1s", "atom": "C2", "which_is": "C in tBuNH2, bonded to N and 3 C", "atoms_like_it_with_itself": 1, "bond_lengths_ang": {"N": [1.5], "C": [1.52, 1.52, 1.53]}, "height_over_the_clean_face's_outermost_heavy_atom_ang": 3.5, "binding_energy_eV": {"r²SCAN": 286.69, "RPBE": 286.64, "PBEsol": 286.65}, "shifts": [{"from": "free tBuNH2's C bonded to N and 3 C", "eV": {"r²SCAN": -0.16, "RPBE": -0.34, "PBEsol": -0.22}, "initial-state_part_in_r²SCAN_eV": 1.89, "final-state_part_in_r²SCAN_eV": -2.05}], "in_r²SCAN": {"bader_charge_without_and_with_the_hole_e": [0.38, -0.72], "species'_gain_of_bader_electrons_with_the_hole": 0.4, "correction_for_the_hole's_images_already_included_eV": -0.09}}, {"line": "C 1s", "atom": "C3", "which_is": "C in tBuNH2, bonded to 3 H and C", "atoms_like_it_with_itself": 3, "bond_lengths_ang": {"H": [1.09, 1.09, 1.1], "C": [1.52]}, "height_over_the_clean_face's_outermost_heavy_atom_ang": 3.3, "binding_energy_eV": {"r²SCAN": 284.95, "RPBE": 284.94, "PBEsol": 284.84}, "shifts": [{"from": "free tBuNH2's C bonded to 3 H and C", "eV": {"r²SCAN": -0.77, "RPBE": -0.94, "PBEsol": -0.81}, "initial-state_part_in_r²SCAN_eV": 1.62, "final-state_part_in_r²SCAN_eV": -2.39}], "in_r²SCAN": {"bader_charge_without_and_with_the_hole_e": [0.0, -1.11], "species'_gain_of_bader_electrons_with_the_hole": 0.39, "range_of_the_like_atoms'_initial-state_shifts_from_this_one_eV": [0.0, 0.06], "correction_for_the_hole's_images_already_included_eV": -0.06}}, {"line": "Mo 3d5/2", "atom": "Mo4", "which_is": "surface Mo bonded to 10 Mo, and to N of the species", "atoms_like_it_with_itself": 1, "bond_lengths_ang": {"Mo": "2.73 to 3.17", "species N": [2.32]}, "height_over_the_clean_face's_outermost_heavy_atom_ang": 0.1, "binding_energy_eV": {"r²SCAN": 227.84, "RPBE": 227.8, "PBEsol": 227.81}, "shifts": [{"from": "the substrate's own line", "eV": {"r²SCAN": -0.06, "RPBE": -0.09, "PBEsol": -0.09}, "initial-state_part_in_r²SCAN_eV": 0.1, "final-state_part_in_r²SCAN_eV": -0.16}], "in_r²SCAN": {"bader_charge_without_and_with_the_hole_e": [0.2, -0.24], "correction_for_the_hole's_images_already_included_eV": 0.0}}], "agreement_of_the_functionals": {"shifts_whose_sign_they_agree_on": 3, "shifts_whose_sign_they_disagree_on": 0, "other_shifts_within_0.1_eV_of_zero_in_one_or_more": 1, "their_mean_span": "0.14 eV, or 50% of the shifts' mean size"}, "clean_face's_top_atoms'_binding_energies_in_r²SCAN_eV": ["Mo bonded to 10 Mo, 0.0 Å deep: 227.71", "Mo bonded to 14 Mo, 2.1 Å deep: 228.03"], "structure": {"about": "In Å, with z along the outward normal. The atoms with lines are numbered, and the rest of the species and the slab's nearest atoms follow.", "cell_ang": [[10.891, 0.0, 0.0], [-3.63, 10.268, 0.0], [0.0, 0.0, 23.0]], "atoms": ["N1 0.00 0.00 0.00", "C2 -0.88 0.62 1.05", "C3 -0.86 2.13 0.88", "Mo4 -0.10 0.05 -2.32", "C -2.28 0.07 0.90", "C -0.31 0.23 2.42", "H -2.74 0.43 -0.03", "H -2.30 -1.02 0.90", "H -2.92 0.42 1.71", "H -1.41 2.61 1.69", "H 0.16 2.52 0.87", "H -1.36 2.42 -0.05", "H -0.30 -0.85 2.55", "H -0.92 0.66 3.22", "H 0.71 0.60 2.54", "H 0.95 0.33 0.16", "H 0.03 -1.01 0.17", "Mo -1.00 2.63 -2.45", "Mo -2.82 0.04 -2.45", "Mo 0.81 -2.53 -2.47", "Mo 2.64 0.06 -2.47", "Mo -1.00 -1.23 -4.59", "Mo 0.81 1.33 -4.59", "Mo -1.89 1.32 -4.57", "Mo 1.70 -1.22 -4.58", "Mo 1.74 2.63 -2.46", "Mo -1.91 -2.54 -2.46", "Mo -3.74 2.63 -2.46"]}, "run_times": ["the ground state of a slab in VASP, in PBEsol and then RPBE and then r²SCAN (80 atoms): 2,919 s on 16 vCPUs (Intel Xeon).", "a core hole of a slab in VASP, in PBEsol and then RPBE and then r²SCAN, 4 runs (80 atoms): 2,303 to 3,355 s each on 16 vCPUs (AMD EPYC, Intel Xeon)."]}